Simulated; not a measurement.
{"formula": "TlCu2ICl2", "space_group": "P2_1/m", "property": "effective masses", "method": {"name": "r²SCAN+rVV10 without spin–orbit coupling or phonons, as the bare bands' conductivity masses, averaged over each edge's carriers at 300 K", "program": "The DFT code and BoltzTraP2 26.3.1"}, "notes": ["A carrier's mass is the harmonic mean over directions.", "The distance to the next band is the least at one k-point, among the states within 0.1 eV of the edge.", "Spin–orbit coupling on its heavy atoms can change the masses markedly.", "Coordinates of k are in the reciprocal axes of the conventional cell.", "The remaining notes are on the crystal's structure and ground state.", "r²SCAN+rVV10 puts Cu's and Ag's filled d levels too high, so such a compound's gap is typically 1 to 2 eV too narrow, and can close.", "With spin–orbit coupling a gap in r²SCAN+rVV10 is usually too narrow, so it needn't be nearer the real one than the gap without."], "caution": "Some of these results are doubtful; see the notes after them.", "structure": {"cell": {"a": 7.341, "b": 5.221, "c": 8.186, "beta": 110.47}, "sites": [["Tl", "2e", 0.1705, 0.25, 0.3577], ["Cu", "4f", 0.3916, 0.5017, 0.8409], ["I", "2e", 0.7238, 0.25, 0.9263], ["Cl", "2e", 0.1106, 0.25, 0.7106], ["Cl", "2e", 0.6182, 0.25, 0.4016]], "relaxed_in": "r²SCAN+rVV10", "starting_structure": "a calculated one, made by putting other elements into a structure from the Materials Project or the Crystallography Open Database and relaxing it with the learned potential PET-OMat"}, "values": {"electron_mass_mₑ": 0.47, "electron_masses_by_direction_mₑ": {"at 3° from [10−1]": 0.37, "along b": 0.47, "at 3° from [101]": 0.65}, "electron_density_of_states_mass_mₑ": 0.46, "effective_density_of_conduction_states_at_300_K_per_cm3": 7.9e+18, "conduction_bottom_at": "zone-boundary point k = (0, 0, 0.5)", "distance_to_the_next_conduction_band_eV": 0.9, "hole_mass_mₑ": 3.8, "hole_masses_by_direction_mₑ": {"at 17° from a": 3.0, "along b": 3.2, "at 17° from the normal to the ab plane": 6.6}, "hole_density_of_states_mass_mₑ": 5.7, "effective_density_of_valence_states_at_300_K_per_cm3": 3.4e+20, "valence_top_at": "Γ", "distance_to_the_next_valence_band_eV": 0.0}, "ground_state": {"method": "r²SCAN+rVV10", "program": "dft", "energy_above_hull_meV_per_atom": 0, "magnetic_order": "none"}, "notes_on_the_results": {"notes": ["HSE06 puts the valence top at zone-boundary point k = (0, 0, 0.5), so the holes' masses may differ from these.", "With spin–orbit coupling the valence top is at a point near k = (0.08, 0, 0.17), so the holes' masses may differ from these."], "on_the_method": {"known_error": "We have no test on bands as narrow as its holes', whose masses depend strongly on the functional, and whose real carriers often hop as small polarons."}}, "run_times": {"this_property": ["r²SCAN+rVV10 single point with band energies, 6 runs (12 atoms, 36 k-points): from 7 s (bands at 56 k-points) to 53 s (bands at 320 k-points) on 16 vCPUs, summing to 2.8 min.", "r²SCAN+rVV10 single point with band energies (12 atoms, 36 k-points, bands at 1 k-point): 19 s on 4 vCPUs (Intel Xeon).", "BoltzTraP2, band interpolation and Boltzmann transport (12 atoms, 9 bands, 666 irreducible k-points): 35 s on 4 vCPUs (AMD EPYC).", "Together these used 48 vCPU-minutes."]}}